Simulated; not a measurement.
{"case": "Nb in place of Ni at the interface of NiSi(010) on Si(001)", "method": "The results below are calculated by density functional theory, and not measured. Each follows the name of its functional. The learned potential PET-MAD relaxed 175 starting structures. From its lowest and undistorted sites, r²SCAN in our DFT code (PAW, 500 eV, Gaussian smearing of 0.1 eV) relaxed 18 to 0.02 eV/Å on a shifted 3×3 k-mesh, and gave the listed sites' values on 6×6. The slab has a dipole correction. Its two ends are held, at the distance that PET-MAD's relaxation or else the clean cell gave, unless r²SCAN's stress across it was over 0.3 GPa and so reset that. HSE06, also in our DFT code, ran on the whole cell at r²SCAN's structures. Its value is its difference from r²SCAN on 4×4, added to r²SCAN's. Taking that on 3×3 instead moves the energies and shifts that are given by up to 0.01 eV. For 2 of HSE06's sites our DFT code warned that a state with a gap or unpaired electrons might lie lower, which wasn't pursued. Band edges are the bulk crystal's in the same functional, placed in the cell by the potential at its atoms. For the lower density, only each region's lowest site, and any undistorted rival of a distorted one, were relaxed again by r²SCAN in a wider cell, with spin where they had it and values on 3×3. The meshes leave a change of under about 0.03 eV between the densities unresolved. A site has spin only where a moment is given. Nothing has spin–orbit coupling.", "check_against_measurements": "This method failed its check against measurements: r²SCAN missed 14 segregation and partition energies at silicides and germanides by 0.46 eV (root mean square), against 0.28 eV for guessing zero, though nearly all of those rest on one study each and about half weren't at equilibrium. Its shifts at the lowest site missed 22 measured changes in the effective barrier, mostly at unknown densities of dopant, by 0.26 eV, against 0.29 eV for guessing no change, and had the right sign for only 11 of the 15 that were 0.1 eV or more. No measurement tested the segregation energy from the semiconductor's interior, which site is lowest, the barriers themselves, or any value in HSE06 or at the lower density.", "numerical_checks": "In 24 cases at contacts, r²SCAN single points in VASP came within 0.08 eV of our DFT code's for one segregation energy each and any shift, and a finer k-mesh moved those by up to 0.04 eV. A longer search found no lower site for that energy but for a form of Se in Si that only a dense sheet can take. A slab thinner by a fifth moved four dopants' energies at one contact by up to 0.07 eV from the semiconductor's interior and 0.13 eV from the metal's.", "limits": "This is one ordered interface at 0 K, with one dopant atom in each cell. It has no steps, dislocations, vacancies, clusters or second phases, which can dominate a real sample, and nothing tests whether so much of the dopant would dissolve.", "interface": "Calculated figures here are r²SCAN's, unless another method is named. NiSi (MnP type, space group Pnma, with a = 5.11, b = 3.35 and c = 5.57 Å before straining) is laid with its (010) face on Si(001), and its [0 0 1] direction along the semiconductor's [1 0 0]. The semiconductor has r²SCAN's own lattice, and the contact is strained to fit it, by −2.2% along that direction and +6.6% across it. This orientation was picked because it fits a small cell, and needn't be the one in which a real film grows. The Si ends in a plane of 4 Si. The next plane has 2 Si, and the one over it 4 Ni and 4 Si. At the interface, 2 Si lie off the contact's own sites, and are counted with it. The bonds from the semiconductor to the contact, up to 1.2 times the sum of the covalent radii, are 6 Si–Ni of 2.38 to 2.42 Å and 4 Si–Si of 2.37 to 2.39 Å. The slab has 29 Å of the semiconductor under 16 Å of the contact. The contact's far face is held on the strained crystal's sites, and is bare. Hydrogen closes every bond of the semiconductor's far face. The learned potential PET-MAD searched over where each crystal ends and how the two lie, with single atoms of Ni and Si added or removed, and r²SCAN relaxed 10 of its lowest structures. The lowest of those was taken. Short anneals with that potential then found no lower arrangement of the same atoms. The search may have missed a lower structure, and kept only abrupt ones, so any mixing or further reaction of the two crystals is left out. The structure wasn't compared with a measured one.", "definitions": "The segregation energy is that of the cell with Nb on the lowest site found at the interface, less that with it on the lowest found in one side's interior, both in place of Ni. It is negative where the dopant prefers the interface, which reaches from about 3.8 Å under the boundary to 4.1 Å over it. The boundary is the height at which Si, below, meets NiSi. The energies in sites count from that lowest site at the interface. Every cell is neutral and has one dopant, so in an interior too the dopants form a sheet. Its carriers can pass to the other side, 1 to 2 nm away, so that reference isn't a bulk crystal's at a set Fermi level. The shift is the doped cell's barrier for electrons less the clean cell's, from the electrostatic potential at the deep atoms of each side, so that it includes any band bending in the first 1 to 2 nm. The barrier for holes changes by as much the other way. A barrier lies between the Fermi level and a band edge of bulk Si, and is negative where the Fermi level is in that band. Nb was also tried in place of Si or as an interstitial, with DFT only where the potential put that near the lowest. Sites that replace different atoms are compared at the chemical potentials that the crystals Si and NiSi set.", "warnings": ["Some of these results are doubtful; see the notes after them."], "dopant_density_in_1e14_per_cm2": 1.69, "segregation_energy_eV": {"from the interior of NiSi": {"r2SCAN": -1.03, "HSE06": -1.08}}, "electron_barrier_shift_eV": {"r2SCAN": 0.02, "HSE06": 0.04}, "lowest_site_at_the_interface": {"relaxed_in": "r2SCAN", "place": "the second atomic layer of NiSi", "sort": "in place of Ni", "height_over_the_boundary_A": 1.2, "neighbours": "7 Si at 2.42 to 3.02 Å and 3 Ni at 2.74 to 3.15 Å", "replaces_atom": 87, "moved_off_that_site_A": 0.4}, "barriers_eV": {"r2SCAN": {"clean": {"for electrons": 0.51, "for holes": 0.27}, "doped": {"for electrons": 0.53, "for holes": 0.25}}, "HSE06": {"clean": {"for electrons": 0.69, "for holes": 0.46}, "doped": {"for electrons": 0.73, "for holes": 0.42}}}, "at_a_lower_density_in_r2SCAN": {"dopant_density_in_1e14_per_cm2": 0.84, "segregation_energy_eV": {"from the interior of NiSi": -0.88}, "electron_barrier_shift_eV": -0.01, "neighbours_at_the_interface": "7 Si at 2.42 to 2.94 Å and 3 Ni at 2.78 to 3.03 Å"}, "over_all_sorts_of_site_in_r2SCAN": {"lowest_sort": {"at the interface": "in place of Ni", "inside Si": "as an interstitial", "inside NiSi": "in place of Ni"}, "segregation_energy_eV": {"from the interior of Si": -2.57, "from the interior of NiSi": -1.03}, "electron_barrier_shift_eV": 0.02}, "sites": [{"relaxed_in": "r2SCAN", "place": "the interior of Si", "sort": "as an interstitial", "height_over_the_boundary_A": -15.3, "neighbours": "10 Si at 2.46 to 2.79 Å", "counts_as_the_interface": false, "energy_eV": {"r2SCAN": 2.57}, "raises_the_upper_ends_levels_against_the_lowers_by_eV": {"r2SCAN": 0.22}}, {"relaxed_in": "r2SCAN", "place": "the second atomic layer of NiSi", "sort": "in place of Ni", "height_over_the_boundary_A": 1.0, "neighbours": "9 Si at 2.43 to 2.96 Å and 3 Ni at 2.74 to 3.10 Å", "replaces_atom": 90, "moved_off_that_site_A": 0.9, "counts_as_the_interface": true, "energy_eV": {"r2SCAN": 0.55}, "electron_barrier_shift_eV": {"r2SCAN": -0.13}}, {"relaxed_in": "r2SCAN", "place": "the second atomic layer of NiSi", "sort": "in place of Ni", "height_over_the_boundary_A": 1.2, "neighbours": "7 Si at 2.42 to 3.02 Å and 3 Ni at 2.74 to 3.15 Å", "replaces_atom": 87, "moved_off_that_site_A": 0.4, "counts_as_the_interface": true, "energy_eV": {"r2SCAN": 0.0, "HSE06": 0.0}, "electron_barrier_shift_eV": {"r2SCAN": 0.02, "HSE06": 0.04}}, {"relaxed_in": "r2SCAN", "place": "the third atomic layer of NiSi", "sort": "in place of Ni", "height_over_the_boundary_A": 3.2, "neighbours": "7 Si at 2.47 to 3.05 Å and 5 Ni at 2.60 to 3.21 Å", "replaces_atom": 89, "counts_as_the_interface": true, "energy_eV": {"r2SCAN": 1.0}, "electron_barrier_shift_eV": {"r2SCAN": 0.09}}, {"relaxed_in": "r2SCAN", "place": "the third atomic layer of NiSi", "sort": "in place of Ni", "height_over_the_boundary_A": 3.3, "neighbours": "7 Si at 2.42 to 2.95 Å and 7 Ni at 2.80 to 3.19 Å", "replaces_atom": 88, "moved_off_that_site_A": 0.5, "largest_move_of_another_atom_A": 0.8, "counts_as_the_interface": true, "energy_eV": {"r2SCAN": 0.84}, "electron_barrier_shift_eV": {"r2SCAN": 0.15}}, {"relaxed_in": "r2SCAN", "place": "the interior of NiSi", "sort": "in place of Ni", "height_over_the_boundary_A": 8.1, "neighbours": "7 Si at 2.46 to 3.12 Å and 6 Ni at 2.60 to 3.23 Å", "replaces_atom": 131, "counts_as_the_interface": false, "energy_eV": {"r2SCAN": 1.03, "HSE06": 1.08}}, {"relaxed_in": "r2SCAN", "place": "the interior of NiSi", "sort": "in place of Si", "height_over_the_boundary_A": 8.1, "neighbours": "7 Ni at 2.50 to 3.01 Å and 6 Si at 2.84 to 3.12 Å", "replaces_atom": 138, "counts_as_the_interface": false, "energy_eV": {"r2SCAN": 1.12}}], "change_in_an_electrons_potential_energy": {"about": "In r²SCAN, with the dopant on that lowest site: the median over the other atoms in slices of 4 Å, against the deep atoms of Si.", "height_over_the_boundary_A": [-29, -26, -22, -18, -14, -10, -6, -2, 2, 6, 10, 14, 16], "eV": [0.0, 0.0, 0.0, 0.0, 0.0, 0.0, -0.01, 0.04, 0.04, -0.01, -0.02, -0.03, -0.03]}, "structures": {"about": "Cartesian positions in Å, both relaxed in r²SCAN. The doped one has the lowest site at the interface, and began from PET-MAD's relaxed structure. Atoms count from 1.", "cell": [[7.6993, 0.0, 0.0], [0.0, 7.6993, 0.0], [0.0, 0.0, 59.3897]], "boundary_z": 36.74, "held_atoms": [1, 2, 9, 10, 17, 18, 25, 26, 33, 34, 35, 36, 37, 38, 39, 40, 147, 148, 149, 150, 151, 152, 153, 154, 171, 172, 173, 174, 175, 176, 177, 178], "clean": ["Si 3.556 3.858 7.799", "Si 3.904 5.784 9.083", "Si 5.825 1.932 10.444", "Si 5.786 3.856 11.804", "Si 0.011 0.006 13.166", "Si 0.012 1.930 14.528", "Si 1.937 5.778 15.891", "Si 1.935 0.003 17.253", "Si 3.557 0.009 7.796", "Si 3.905 1.933 9.083", "Si 5.825 5.782 10.444", "Si 5.786 0.007 11.805", "Si 0.011 3.855 13.166", "Si 0.012 5.779 14.528", "Si 1.937 1.929 15.890", "Si 1.935 3.853 17.253", "Si 7.407 3.858 7.796", "Si 0.055 5.782 9.083", "Si 1.975 1.932 10.444", "Si 1.937 3.856 11.805", "Si 3.861 0.006 13.166", "Si 3.862 1.930 14.528", "Si 5.786 5.778 15.890", "Si 5.784 0.003 17.253", "Si 7.406 0.008 7.799", "Si 0.055 1.934 9.083", "Si 1.975 5.782 10.444", "Si 1.936 0.007 11.805", "Si 3.861 3.855 13.166", "Si 3.862 5.780 14.528", "Si 5.786 1.929 15.891", "Si 5.784 3.853 17.253", "H 2.082 3.857 7.602", "H 4.118 3.859 6.424", "H 2.084 0.009 7.591", "H 4.127 0.008 6.425", "H 0.279 3.859 6.425", "H 5.935 3.858 7.588", "H 5.932 0.008 7.600", "H 0.270 0.008 6.425", "Si 3.859 3.852 18.615", "Si 3.857 5.776 19.977", "Si 5.782 1.925 21.340", "Si 5.781 3.850 22.701", "Si 0.006 -0.002 24.063", "Si 0.001 1.922 25.426", "Si 1.928 5.769 26.794", "Si 1.928 0.003 28.147", "Si 3.855 3.844 29.509", "Si 3.859 0.002 18.615", "Si 3.858 1.926 19.977", "Si 5.782 5.775 21.338", "Si 5.780 -0.001 22.702", "Si 0.005 3.848 24.064", "Si 0.007 5.772 25.425", "Si 1.929 1.922 26.781", "Si 1.926 3.838 28.152", "Si 3.848 -0.007 29.513", "Si 0.009 3.852 18.615", "Si 0.008 5.776 19.977", "Si 1.932 1.925 21.338", "Si 1.931 3.848 22.702", "Si 3.855 -0.002 24.064", "Si 3.857 1.923 25.425", "Si 5.779 5.772 26.781", "Si 5.776 7.688 28.152", "Si -0.002 3.842 29.513", "Si 0.010 0.002 18.615", "Si 0.008 1.926 19.977", "Si 1.932 5.774 21.340", "Si 1.931 0.001 22.701", "Si 3.856 3.848 24.063", "Si 3.851 5.772 25.426", "Si 5.778 1.919 26.794", "Si 5.778 3.852 28.147", "Si 0.005 -0.005 29.509", "Si 3.829 5.765 30.875", "Si 5.771 1.904 32.279", "Si 5.777 3.892 33.576", "Si 0.016 0.007 34.948", "Si 7.343 1.905 36.366", "Si 3.870 1.921 30.871", "Si 5.776 5.771 32.189", "Si 5.762 7.633 33.616", "Si 7.671 3.826 34.983", "Si 0.278 5.784 36.328", "Ni 5.711 1.511 38.063", "Ni 5.641 5.404 40.013", "Ni 7.067 2.993 39.952", "Ni 7.149 6.713 38.418", "Si 4.907 7.123 38.496", "Si 7.265 0.743 39.878", "Si 0.269 5.192 39.936", "Si 5.413 3.681 38.493", "Ni 5.702 1.501 41.604", "Ni 5.645 5.414 43.167", "Ni 7.077 2.988 43.218", "Ni 7.123 6.811 41.546", "Si 4.842 7.041 41.595", "Si 7.313 0.703 43.198", "Si 0.212 5.178 43.202", "Si 5.453 3.766 41.587", "Si 5.757 5.413 37.058", "Si 7.679 1.916 30.875", "Si 1.922 5.754 32.279", "Si 1.927 0.042 33.577", "Si 3.866 3.857 34.947", "Si 3.494 5.755 36.365", "Si 0.021 5.770 30.871", "Si 1.927 1.921 32.189", "Si 1.912 3.784 33.616", "Si 3.821 7.676 34.983", "Si 4.127 1.934 36.328", "Ni 1.861 5.361 38.063", "Ni 1.791 1.555 40.013", "Ni 3.217 6.843 39.952", "Ni 3.299 2.863 38.418", "Si 1.058 3.274 38.496", "Si 3.416 4.592 39.878", "Si 4.119 1.342 39.936", "Si 1.563 7.531 38.493", "Ni 1.852 5.351 41.604", "Ni 1.795 1.564 43.167", "Ni 3.227 6.838 43.218", "Ni 3.274 2.961 41.546", "Si 0.992 3.191 41.595", "Si 3.464 4.552 43.198", "Si 4.061 1.329 43.202", "Si 1.604 7.615 41.587", "Si 1.907 1.563 37.058", "Ni 1.836 5.368 44.813", "Ni 1.794 1.559 46.457", "Ni 3.224 6.838 46.417", "Ni 3.272 2.939 44.824", "Si 1.011 3.174 44.820", "Si 3.465 4.565 46.432", "Si 4.068 1.321 46.430", "Si 1.603 7.654 44.816", "Ni 1.843 5.353 48.039", "Ni 1.795 1.554 49.633", "Ni 3.222 6.834 49.646", "Ni 3.274 2.944 48.051", "Si 0.991 3.185 48.040", "Si 3.461 4.565 49.681", "Si 4.069 1.315 49.676", "Si 1.602 7.620 48.042", "Ni 1.846 5.352 51.273", "Ni 1.801 1.547 52.890", "Ni 3.231 6.826 52.890", "Ni 3.276 2.932 51.273", "Si 1.002 3.167 51.273", "Si 3.466 4.553 52.890", "Si 4.075 1.312 52.890", "Si 1.611 7.626 51.273", "Ni 5.685 1.518 44.813", "Ni 5.644 5.409 46.457", "Ni 7.074 2.988 46.417", "Ni 7.122 6.789 44.824", "Si 4.860 7.024 44.820", "Si 7.315 0.715 46.432", "Si 0.219 5.170 46.430", "Si 5.453 3.804 44.816", "Ni 5.693 1.503 48.039", "Ni 5.645 5.404 49.633", "Ni 7.072 2.984 49.646", "Ni 7.124 6.794 48.051", "Si 4.840 7.035 48.040", "Si 7.311 0.716 49.681", "Si 0.220 5.164 49.676", "Si 5.452 3.770 48.042", "Ni 5.695 1.502 51.273", "Ni 5.651 5.397 52.890", "Ni 7.080 2.977 52.890", "Ni 7.125 6.782 51.273", "Si 4.851 7.017 51.273", "Si 7.315 0.703 52.890", "Si 0.225 5.162 52.890", "Si 5.460 3.776 51.273"], "doped": ["Si 3.556 3.858 7.557", "Si 3.904 5.784 8.840", "Si 5.826 1.925 10.201", "Si 5.789 3.848 11.562", "Si 0.015 -0.008 12.924", "Si 0.019 1.915 14.285", "Si 1.944 5.758 15.649", "Si 1.944 -0.018 17.011", "Si 3.557 0.009 7.554", "Si 3.905 1.933 8.841", "Si 5.825 5.775 10.201", "Si 5.790 -0.002 11.562", "Si 0.015 3.842 12.923", "Si 0.019 5.765 14.286", "Si 1.944 1.909 15.648", "Si 1.944 3.831 17.011", "Si 7.407 3.858 7.554", "Si 0.055 5.782 8.841", "Si 1.976 1.926 10.201", "Si 1.940 3.848 11.562", "Si 3.865 -0.008 12.924", "Si 3.868 1.915 14.286", "Si 5.794 5.758 15.648", "Si 5.794 -0.018 17.010", "Si 7.406 0.008 7.556", "Si 0.055 1.934 8.840", "Si 1.976 5.775 10.201", "Si 1.940 -0.001 11.562", "Si 3.865 3.842 12.924", "Si 3.868 5.765 14.286", "Si 5.794 1.909 15.648", "Si 5.794 3.831 17.010", "H 2.082 3.857 7.359", "H 4.118 3.859 6.182", "H 2.084 0.009 7.348", "H 4.127 0.008 6.182", "H 0.279 3.859 6.183", "H 5.935 3.858 7.346", "H 5.932 0.008 7.357", "H 0.270 0.008 6.182", "Si 3.870 3.824 18.372", "Si 3.871 5.748 19.733", "Si 5.795 1.891 21.101", "Si 5.795 3.817 22.461", "Si 0.024 -0.045 23.821", "Si 0.024 1.882 25.175", "Si 1.944 5.723 26.563", "Si 1.945 -0.040 27.913", "Si 3.882 3.776 29.263", "Si 3.870 -0.024 18.372", "Si 3.871 1.898 19.736", "Si 5.795 5.742 21.097", "Si 5.795 -0.038 22.463", "Si 0.023 3.811 23.820", "Si 0.026 5.730 25.188", "Si 1.944 1.877 26.542", "Si 1.942 3.786 27.921", "Si 3.880 -0.043 29.260", "Si 0.019 3.824 18.373", "Si 0.020 5.748 19.735", "Si 1.946 1.891 21.098", "Si 1.947 3.816 22.458", "Si 3.869 -0.044 23.826", "Si 3.872 1.883 25.184", "Si 5.799 5.724 26.546", "Si 5.802 7.651 27.901", "Si 0.013 3.783 29.288", "Si 0.019 -0.024 18.373", "Si 0.020 1.898 19.737", "Si 1.947 5.741 21.095", "Si 1.947 -0.036 22.459", "Si 3.870 3.810 23.823", "Si 3.867 5.730 25.192", "Si 5.803 1.876 26.538", "Si 5.803 3.794 27.904", "Si 0.018 -0.049 29.276", "Si 3.879 5.716 30.588", "Si 5.784 1.847 32.079", "Si 5.784 3.847 33.370", "Si 0.057 -0.179 34.668", "Si 7.620 1.855 35.835", "Si 3.890 1.863 30.652", "Si 5.784 5.717 31.960", "Si 5.753 7.561 33.416", "Si 7.755 3.868 34.672", "Si 0.232 5.701 36.216", "Nb 6.049 1.657 37.872", "Ni 5.569 5.526 40.024", "Ni 7.073 2.992 40.038", "Ni 7.164 6.685 38.379", "Si 4.886 7.207 38.441", "Si 7.325 0.671 39.957", "Si 0.242 5.177 39.945", "Si 5.289 3.816 38.648", "Ni 5.653 1.536 41.568", "Ni 5.640 5.433 43.185", "Ni 7.069 2.998 43.169", "Ni 7.124 6.791 41.581", "Si 4.816 7.077 41.598", "Si 7.297 0.719 43.185", "Si 0.216 5.184 43.204", "Si 5.433 3.825 41.575", "Si 5.721 5.417 37.032", "Si 7.695 1.858 30.666", "Si 1.981 5.708 31.965", "Si 1.976 -0.075 33.329", "Si 3.858 3.824 34.738", "Si 3.486 5.655 36.242", "Si 0.032 5.723 30.631", "Si 1.948 1.853 31.982", "Si 1.973 3.785 33.322", "Si 3.814 7.576 34.819", "Si 4.121 1.904 36.108", "Ni 1.797 5.314 37.958", "Ni 1.809 1.524 39.986", "Ni 3.196 6.871 39.908", "Ni 3.196 2.922 38.329", "Si 0.883 3.223 38.375", "Si 3.291 4.623 39.864", "Si 4.089 1.400 39.877", "Si 1.575 7.516 38.382", "Ni 1.859 5.371 41.603", "Ni 1.782 1.573 43.179", "Ni 3.215 6.855 43.233", "Ni 3.271 2.983 41.562", "Si 1.016 3.201 41.573", "Si 3.460 4.577 43.206", "Si 4.051 1.342 43.189", "Si 1.605 7.627 41.582", "Si 1.952 1.535 36.932", "Ni 1.828 5.377 44.823", "Ni 1.787 1.574 46.450", "Ni 3.218 6.846 46.430", "Ni 3.263 2.951 44.817", "Si 0.990 3.185 44.807", "Si 3.459 4.571 46.428", "Si 4.063 1.330 46.423", "Si 1.593 7.661 44.823", "Ni 1.838 5.359 48.043", "Ni 1.794 1.557 49.636", "Ni 3.222 6.838 49.638", "Ni 3.272 2.949 48.046", "Si 0.990 3.189 48.042", "Si 3.461 4.566 49.680", "Si 4.067 1.322 49.677", "Si 1.596 7.633 48.039", "Ni 1.846 5.352 51.273", "Ni 1.801 1.547 52.890", "Ni 3.231 6.826 52.890", "Ni 3.276 2.932 51.273", "Si 1.002 3.167 51.273", "Si 3.466 4.553 52.890", "Si 4.075 1.312 52.890", "Si 1.611 7.626 51.273", "Ni 5.681 1.528 44.800", "Ni 5.643 5.409 46.446", "Ni 7.068 2.996 46.424", "Ni 7.113 6.806 44.822", "Si 4.848 7.039 44.828", "Si 7.306 0.727 46.430", "Si 0.214 5.176 46.432", "Si 5.455 3.804 44.806", "Ni 5.686 1.511 48.040", "Ni 5.642 5.408 49.635", "Ni 7.070 2.986 49.646", "Ni 7.122 6.798 48.045", "Si 4.845 7.039 48.036", "Si 7.307 0.716 49.680", "Si 0.215 5.169 49.677", "Si 5.447 3.780 48.043", "Ni 5.695 1.502 51.273", "Ni 5.651 5.397 52.890", "Ni 7.080 2.977 52.890", "Ni 7.125 6.782 51.273", "Si 4.851 7.017 51.273", "Si 7.315 0.703 52.890", "Si 0.225 5.162 52.890", "Si 5.460 3.776 51.273"]}, "notes_on_the_results": {"warnings": ["In r²SCAN the segregation energy from NiSi changes by +0.15 eV at the lower density, so the main value isn't a lone dopant's."]}, "run_times": ["r²SCAN relaxation in our DFT code, 27 runs (178 to 356 atoms): 161 to 544 s each on 16 vCPUs (AMD EPYC, Intel Xeon).", "search of the dopant's sites with the learned potential PET-MAD (178 atoms): 726 s on 16 vCPUs (AMD EPYC).", "r²SCAN single point in our DFT code, 17 runs (2 to 179 atoms): 3 to 676 s each on 16 vCPUs (AMD EPYC).", "run in our DFT code that needed a larger machine (179 atoms): 534 s on 16 vCPUs (AMD EPYC).", "r²SCAN relaxation in our DFT code, 4 runs (179 to 356 atoms): 342 to 549 s each on 32 vCPUs (AMD EPYC).", "run in our DFT code that needed a larger machine (179 atoms): 658 s on 32 vCPUs (AMD EPYC).", "r²SCAN single point in our DFT code (179 atoms): 661 s on 60 vCPUs (Intel Xeon).", "HSE06 single point in our DFT code, 3 runs (178 atoms): 631 to 808 s each on 60 vCPUs (Intel Xeon).", "HSE06 single point in our DFT code, 3 runs (178 atoms): 417 to 632 s each on 32 vCPUs (AMD EPYC).", "r²SCAN single point in our DFT code, 4 runs (356 atoms): 265 to 401 s each on 32 vCPUs (AMD EPYC, Intel Xeon).", "r²SCAN band edges of a bulk crystal in our DFT code, 2 runs (2 atoms): 5 s each on 16 vCPUs (AMD EPYC).", "HSE06 band edges of a bulk crystal in our DFT code (2 atoms): 7 s on 16 vCPUs (AMD EPYC)."]}